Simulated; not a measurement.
{"film": "HfSi", "face": "HfSi(210)", "precursor": "HfI4", "co_reactants": ["SiH3Cl"], "about": "A calculated cycle of thermal atomic layer deposition (ALD), in growth on one face of the film itself, so it says nothing of nucleation on another material. Its values are calculated, and use a measurement only where they say so. The precursor and the process may never have been tried, and volatility wasn't calculated. * marks an adsorbed species, (g) a gas and (s) a solid. Formulas show which atoms are joined, and no multiple bonds.", "caveat": "In rev-vdW-DF2's tests of this slab with Cl, CO and an adatom, a finer k-mesh than the energies' moved an energy of adsorption by up to 0.004 eV (0.2%), a wider cell (where the site was the same) by 0.009 eV (0.5%), and more held layers by 0.07 eV (4.1%), where the percentages are of those energies' mean size.", "series": ["Thermal ALD on HfSi(210) with SiH3Cl, in which the metal's precursor changes", "Thermal ALD on HfSi(210) from HfI4, in which the co-reactant changes", "Thermal ALD from HfI4 and SiH3Cl, in which the film or its face changes"], "conditions": "HfI4 at 10 Pa for 2 s, then SiH3Cl at 100 Pa for 10 s, each followed by 5 s in vacuum.", "method": {"slab": "The slab was cut from the crystal at rev-vdW-DF2's lattice (a = 6.878, b = 3.778, c = 5.234 Å), and is 6.0 Å thick, with its lowest 42% of atoms held and Si outermost. In rev-vdW-DF2 it had the lowest surface energy of 39 endings of 9 low-index faces that aren't polar, each in its smallest cell, at chemical potentials midway between those of the film's equilibria with its two neighbouring solids.", "dft": "Plane-wave PAW DFT in our DFT code. Each adsorbed fragment and each step was calculated alone on a slab about 11 to 14 Å wide. Learned potentials proposed poses and paths, and rev-vdW-DF2 gave the structures and the adsorbates' harmonic vibrations. r²SCAN+rVV10, optB88-vdW and RPBE are single points on those. optB88-vdW is close kin to rev-vdW-DF2, so their agreement shows little. RPBE has no dispersion, and can leave a molecule unbound on those structures, which acts as a false barrier to its landing, so its kinetics means little for bulky precursors.", "network": "The steps were listed by rule: the loss of each ligand, the scissions of small fragments, chosen transfers of H and of ligands, and the ways to volatile products. A step outside that list may be faster. A metal complex or silane that any of our cycles doses is taken only in the pose in which it lands, even where a step makes it on the face. Some have a form that is lower by 0.2 to about 2 eV, so such a step can be far too slow.", "rates": "Harmonic transition-state theory, on the adsorbates' own modes less a saddle's lowest, with those under 50 cm⁻¹ raised to that, and ideal gases with their full entropy. There's no tunnelling, and equivalent paths count once. Diffusion and a molecule's landing in its adsorbed state are assumed to have no barrier. An atom joins or leaves a solid, with no barrier, as a bare adatom. On a flat face a lone one usually lies well above the solid, so the last ligand may leave more easily at a real step or island. A metal atom can also do so with one of the face's O, as at a kink, and in a further run with one halogen. Either can give etching, which may or may not be real. Where DFT's layers of a compound film's own elements, or of Al or Zn, gather into islands, atoms also pass straight between those and the solids, which can speed etching as well as growth, though a step's values are a lone adatom's. Other atoms first have to leave theirs.", "simulation": "Our own mean-field rate equations, with 15 sites a nm² and nothing fitted to measurements, ran from the clean face for up to 100 cycles. Residues can go on building up for thousands, so even a growth that isn't marked as still changing may later fall, or stop. By-products never return, one with a metal, Si or B but no C or H leaves no faster than its vapour pressure in that functional allows (where it isn't also a reactant, and the calculated solids and 100 Pa of O2 can make it up; RPBE's is often many powers of ten above the others', and can give false etching), and the face keeps its structure. In a cycle, residues stay on top and block the face, and a solid that their chemical potentials favour is only noted. The precursor was also run by itself, on the steps that all its cycles on this face share, and once more with its metal's carbides, nitrides, oxides and phosphides free to grow and one atomic layer of the film within reach. Any carbon of its own can also become graphite, with no barrier, in a third such run, and in no other. In those three its own O, and its N except on a nitride, are crowded as its other fragments are. No other solid has a surface of its own, so the model can miss the growth of an oxide that ends a real window. The cycles ended sooner only where they repeated exactly, or were very slow to integrate. Any others are marked as still changing if their deposit varied by over 5% plus 0.005 atoms a nm² in the last 30, unless they swing. A swing's mean can depend on the time steps. The metal and each calculated compound of the film's two elements can grow, with no barrier to nucleation or to mixing, though a bare metal atom reaches a compound only through its pure solid, and one atomic layer of the earlier film can react in each cycle, or in the whole of a reactant's run by itself. Many windows rest on that depth. Si or B that nothing takes up stays adsorbed, so its dose limits itself by assumption. Bare foreign adatoms that are under 1e-20 a site name no solid, unless the face also holds islands of them, or bare carbon chains.", "crowding": "A fragment's binding weakens as in DFT's layers of it, or of one with the same two or more atoms other than H, and steeply beyond the densest, which a small cell can make too sharp for a large ligand. Any other, and NH3, is raised by the layer's spreading pressure times its van der Waals footprint, and if it's volatile by at most its binding. Any attraction in DFT's layers is left out, unless single atoms gather into islands. A gas with a calculated vapour pressure counts as volatile above 1e-4 Pa, a sharp switch that can itself start or stop the growth. Only this cycle's own layers lend their curves, so another cycle on this face may crowd the same fragment differently. A molecule that may lie on top of the layer takes almost no room, so one that evaporates slowly can pile up past a layer. A metal complex's saddle is raised as its reactants are, and any other by the mean of its two sides. There are no hydrogen bonds between unlike species, so NH3 and H2O are hindered too much. In 5678 of our rev-vdW-DF2 calculations of a fragment or a saddle in a layer of another, made after this rule was chosen, the mean rise was 0.52 eV, and 0.80 eV by this rule, whose mean error was 0.50 eV (77% of the rises' mean size). 40% of those layers were of O, CO, Cl or F, and 75% on pure metals. A full layer can jam, since a step's products need their whole size in it, which can give a false lack of growth. Growth can be very sensitive to those sizes: making one residue 7% smaller cut one cycle's a hundredfold, and giving fragments that differ only in H their own sizes, in place of one, moved some onsets by over 200 K, in several functionals alike. The model also assumes that H crowds only H, that bare metal atoms crowd only each other, that a co-reactant's own O, N, halogen, Si, B, Al or Zn species crowd only each other (but for O beside a halide or oxide precursor), and that all the rest crowd each other. In DFT's layers those groups do crowd each other. The assumption stands in for a real layer's defects and for reactions on top of it, so the groups' amounts can add up to more than a real face holds. One further run has a single group."}, "checks_against_measurements": ["This model missed our pass mark against published processes (70% of each outcome right, and temperatures within 50 K, better than guessing their median and 75% in order). So did an earlier version, whose cases guided its changes. It ran at its own doses, on flat faces, and is fitted to no case, but wasn't built blind to any. Growth counted, self-limited or not, at any temperature that the paper tried, unless one foreign solid stayed favoured. The figures are rev-vdW-DF2's. Its new cases are too few for a pass. Of 6 processes that grew the metal, it grew it in 3, but all of those are just old cases with one more dose. In 6 that grew an oxide or a nitride, it grew no metal, but nothing else either. For 7 precursors, its temperatures of decomposition were a mean 219 K from the published ones (42% of the absolute temperature; +162 K with its sign), or 120 K (23%; +40 K) if their carbon can become graphite, against 85 K for guessing their median. Many of the published ones are only upper bounds, and one is disputed. On the old cases, which are no test of the changes, it grew the metal in 19 of the 24 that did (RPBE in 4, and rev-vdW-DF2 in 2 if every adsorbate crowds every other), and wrongly in 3 of the 11 that didn't. It was off by 78 K (16%; +58 K) in 18 lowest reported temperatures of growth, against 47 K for guessing, and by 267 K (50%; +255 K) in 8 of decomposition, or 126 K (24%; +37 K) with graphite, against 86 K. Temperatures outside 50 to 650 °C count as those ends, and without graphite 9 of the 15 precursors didn't decompose below 650 °C. Most of the processes that grew the metal burn the ligands of Ru, Rh or Ir, and none confirms the model's growth from a chloride, or of a silicide or an aluminide.", "The model also missed our pass mark on published processes for Co, Cu, Ni, Pt, W and four nitrides, with no silicide or aluminide among them. They were listed beforehand, but the model was then changed after runs on closely related cycles, and a few weren't calculated. In rev-vdW-DF2 it grew the metal in 13 of 15 that did (7 if every adsorbate crowds every other, and 4 in RPBE), though two of those were only a Cu precursor's own decomposition. The count stayed at 13 until more of nitrogen's steps were added, which made it 14, but that came after these results had been seen, so the gain is no test. It grew the metal in just 2 of 12 more that had been set aside as poorer tests. It grew a conducting nitride in 2 of 10 that did, and only from 450 °C. Of 28 that gave an oxide, another nitride or nothing, it wrongly grew the conductor in 11 (4 with that crowding), and nothing in 14. With O₂ or O₃ as the only co-reactant, all 12 processes of Co, Cu, Ni and W really gave oxides, but it gave the metal in 7. It was off by a mean 122 K (23% of the absolute temperature; +89 K with its sign) in 11 lowest reported temperatures of growth, most of all on the nitrides, against 79 K for guessing their median. In 11 temperatures of decomposition, many only bounds and none on Cu or Ni, it was off by 264 K (51%; +264 K), or 135 K (26%; +84 K) with graphite, against 66 K. Those figures count as 650 °C the 2 that didn't grow below that, and the 7 that didn't decompose (1 with graphite).", "Against the tabulated enthalpies of 26 whole reactions of 12 precursors (halides, carbonyls and RuO₄), for each molecule of precursor, the mean absolute error was 1.57 eV (47% of the mean size) in rev-vdW-DF2, 1.59 (47%) in r²SCAN+rVV10, 1.94 (57%) in optB88-vdW and 1.76 (52%) in RPBE. Every one was too far uphill in every method, so the methods' spread doesn't show this error. VASP repeated three of them in all but RPBE, and was a further 0.05 to 0.36 eV uphill (2% to 13% of the error). In rev-vdW-DF2, 93 differences between them of over 0.3 eV (5.1 on average) were 15% off, and 95% had the right sign. So rev-vdW-DF2 missed our pass mark (0.5 eV and 15%). For 3 that burn two precursors' ligands, the mean absolute error was 5.53 eV (8.9% of the mean size) in rev-vdW-DF2, 4.46 (7.1%) in r²SCAN+rVV10, 5.67 (9.1%) in optB88-vdW and 4.88 (7.8%) in RPBE. So rev-vdW-DF2 missed our pass mark (the same).", "Against 15 barriers of small molecules on Ru, Rh, Ir and NiAl, derived from measurements (three are those of functionals that match molecular beams, one of them RPBE), the mean absolute error was 0.41 eV (46% of the mean size) in rev-vdW-DF2, 0.50 (55%) in r²SCAN+rVV10, 0.35 (39%) in optB88-vdW and 0.16 (18%) in RPBE. On average rev-vdW-DF2 put the 7 from the gas 0.56 eV (77%) too low, the 5 splittings on the surface 0.29 eV (31%) too low and the 3 recombinations 0.28 eV (22%) too high. In rev-vdW-DF2, 29 differences between them of over 0.2 eV (0.87 on average) were 58% off, and 86% had the right sign. So rev-vdW-DF2 missed our pass mark (0.2 eV and 25%, with differences under 50% off and 85% right in sign). RPBE met it. Trends between faces are barely tested. No measured case had a halogen, a precursor or a large ligand, or was on Mo or a silicide.", "Against 9 binding energies of H, O and small molecules on Ru, Rh and Ir, derived from measurements, the mean absolute error was 0.33 eV (29% of the mean size) in rev-vdW-DF2, 0.49 (43%) in r²SCAN+rVV10, 0.33 (29%) in optB88-vdW and 0.29 (25%) in RPBE. In rev-vdW-DF2, all of them were too strong. RPBE's error is mostly that of NH₃ and two alkanes, which it binds too weakly or not at all. In rev-vdW-DF2, 7 differences between them of over 0.2 eV (0.61 on average) were 25% off, and 100% had the right sign. So rev-vdW-DF2 missed our pass mark (0.2 eV and 25%, with differences under 50% off and 85% right in sign). Trends between faces are barely tested. No measured case had a halogen, a precursor or a large ligand, or was on Mo or a compound."], "this_network": {"fragments": 48, "steps": {"with a saddle": 56, "with no saddle on their lowest proposed path": 3, "with an estimated top": 5, "dropped, since a fragment of theirs falls apart by itself": 3, "left out for want of a value": 1}, "layers": 8, "left_out": ["SiCl* + H* → HCl* + Si*"]}, "how_steps_are_given": "Each functional's list is the reaction energy and the barrier (electronic, in eV), and log10 of the rate constant per second at 200, 300 and 400 °C. All are for the bare face, and count from reactants that lie apart, so crowding changes them. A rate is the constant times each reactant's coverage, and a landing's is for one site at its dose's pressure. The bonds and the prefactor are rev-vdW-DF2's, and the prefactor goes with the electronic barrier at 300 °C. The lists of fastest steps rank only scissions, chosen transfers and desorption, and not additions or most other reverse steps, which may be faster.", "cycle": {"simulation": "rev-vdW-DF2's at 550 °C", "outcome": "self-limited growth, off the film's composition", "its last cycle's balance for each Hf atom, to two figures, without traces but with side reactions, which an endless supply of gas can make huge": "HfI4(g) + 3.5 SiH3Cl(g) → HfSi2(s) + 1.5 SiCl2(g) + 4.8 H2(g) + 0.47 I2(g) + 0.46 HCl(g) + 0.51 HI(g) + 2.5 I(g)", "route": "One closed route along that cycle's net flows, for one unit of HfSi2. Others run beside it, so its net reaction needn't be the balance.", "net": {"reaction": "HfI4(g) + 4 SiH3Cl(g) → HfSi2(s) + 2 SiCl2(g) + 6 H2(g) + 4 I(g)", "electronic energy, and free energy at 200, 300 and 400 °C with each gas at 1 bar, in eV": {"rev-vdW-DF2": [9.97, 6.13, 5.39, 4.64], "r²SCAN+rVV10": [10.88, 7.04, 6.3, 5.55], "optB88-vdW": [10.38, 6.54, 5.79, 5.04], "RPBE": [10.07, 6.24, 5.49, 4.74]}, "agreement": "The functionals agree on the sign at 300 °C, where they differ by up to 0.91 eV, or 16% of its mean size."}, "doses": [{"dose": "HfI4", "sum": "HfI4(g) + 2 Si* → HfSi2(s) + 4 I(g)", "steps": [{"step": "HfI4(g) → HfI4*", "rev-vdW-DF2": [-3.42, 0.0, 3.5, 3.4, 3.4], "r²SCAN+rVV10": [-3.56, 0.0, 3.5, 3.4, 3.4], "optB88-vdW": [-3.4, 0.0, 3.5, 3.4, 3.4], "RPBE": [-1.46, 0.0, 3.5, 3.4, 3.4]}, {"step": "HfI4* → HfI3* + I*", "rev-vdW-DF2": [0.05, 0.17, 10.5, 10.8, 11.0], "r²SCAN+rVV10": [0.03, 0.18, 10.3, 10.7, 10.9], "optB88-vdW": [0.04, 0.19, 10.2, 10.6, 10.8], "RPBE": [-0.16, 0.22, 9.9, 10.3, 10.6], "bonds_at_the_saddle": "Hf–I 3.47 Å", "log10_prefactor": 12.3}, {"step": "HfI3* → HfI2* + I*", "rev-vdW-DF2": [0.57, 0.57, 6.9, 7.8, 8.5], "r²SCAN+rVV10": [0.65, 0.65, 6.0, 7.1, 7.9], "optB88-vdW": [0.53, 0.53, 7.1, 8.0, 8.6], "RPBE": [0.38, 0.45, 7.5, 8.4, 9.0], "bonds_at_the_saddle": "Hf–I 4.19 Å", "log10_prefactor": 12.8}, {"step": "HfI2* → HfI* + I*", "rev-vdW-DF2": [1.01, 1.01, 2.4, 4.3, 5.5], "r²SCAN+rVV10": [1.16, 1.16, 0.8, 3.0, 4.5], "optB88-vdW": [0.98, 0.98, 2.7, 4.4, 5.6], "RPBE": [0.95, 0.96, 2.2, 4.0, 5.2], "bonds_at_the_saddle": "Hf–I 4.23 Å", "log10_prefactor": 13.2}, {"step": "HfI* → Hf* + I*", "rev-vdW-DF2": [0.97, 0.97, 2.8, 4.7, 6.0], "r²SCAN+rVV10": [1.16, 1.16, 0.8, 3.0, 4.6], "optB88-vdW": [0.95, 0.95, 3.0, 4.9, 6.1], "RPBE": [0.98, 0.98, 2.7, 4.4, 5.6], "bonds_at_the_saddle": "Hf–I 4.19 Å", "log10_prefactor": 13.2}, {"step": "I* → I(g)", "times": "4", "rev-vdW-DF2": [2.94, 2.94, -16.9, -11.5, -7.8], "r²SCAN+rVV10": [2.99, 2.99, -17.4, -12.0, -8.1], "optB88-vdW": [2.98, 2.98, -17.4, -11.9, -8.1], "RPBE": [2.48, 2.48, -12.0, -7.5, -4.3], "log10_prefactor": 14.3}, {"step": "Hf* → Hf(s)", "reaction_energy_eV": {"rev-vdW-DF2": -1.46, "r²SCAN+rVV10": -1.71, "optB88-vdW": -1.49, "RPBE": -1.51}}, {"step": "1/2 Hf(s) + Si* → 1/2 HfSi2(s)", "times": "2", "reaction_energy_eV": {"rev-vdW-DF2": -0.97, "r²SCAN+rVV10": -1.07, "optB88-vdW": -0.96, "RPBE": -0.96}}]}, {"dose": "SiH3Cl", "sum": "4 SiH3Cl(g) → 2 SiCl2(g) + 6 H2(g) + 2 Si*", "steps": [{"step": "SiH3Cl(g) → SiH3Cl*", "times": "4", "rev-vdW-DF2": [-1.59, 0.0, 5.0, 5.0, 4.9], "r²SCAN+rVV10": [-1.66, 0.0, 5.0, 5.0, 4.9], "optB88-vdW": [-1.49, 0.0, 5.0, 5.0, 4.9], "RPBE": [-0.69, 0.0, 5.0, 5.0, 4.9]}, {"step": "SiH3Cl* → SiH2Cl* + H*", "times": "4", "rev-vdW-DF2": [0.01, 0.27, 11.1, 11.6, 11.9], "r²SCAN+rVV10": [0.07, 0.31, 10.7, 11.2, 11.6], "optB88-vdW": [0.0, 0.24, 11.5, 11.9, 12.1], "RPBE": [0.05, 0.23, 11.5, 11.9, 12.2], "bonds_at_the_saddle": "Si–H 2.04 Å", "log10_prefactor": 13.9}, {"step": "SiH2Cl* → SiHCl* + H*", "times": "4", "rev-vdW-DF2": [0.04, 0.31, 10.2, 10.8, 11.1], "r²SCAN+rVV10": [0.04, 0.3, 10.4, 10.9, 11.2], "optB88-vdW": [0.07, 0.37, 9.6, 10.2, 10.7], "RPBE": [0.07, 0.32, 10.2, 10.7, 11.1], "bonds_at_the_saddle": "Si–H 2.02 Å", "log10_prefactor": 13.5}, {"step": "SiHCl* → SiCl* + H*", "times": "4", "rev-vdW-DF2": [0.19, 0.45, 9.0, 9.8, 10.3], "r²SCAN+rVV10": [0.3, 0.59, 7.6, 8.6, 9.3], "optB88-vdW": [0.22, 0.48, 8.7, 9.5, 10.0], "RPBE": [0.3, 0.53, 8.2, 9.0, 9.7], "bonds_at_the_saddle": "Si–H 2.13 Å", "log10_prefactor": 13.7}, {"step": "SiCl* → Cl* + Si*", "times": "2", "rev-vdW-DF2": [-0.46, 0.15, 11.3, 11.6, 11.8], "r²SCAN+rVV10": [-0.58, 0.17, 11.1, 11.4, 11.6], "optB88-vdW": [-0.44, 0.18, 11.0, 11.3, 11.5], "RPBE": [-0.55, 0.18, 10.9, 11.3, 11.5], "bonds_at_the_saddle": "Si–Cl 2.59 Å", "log10_prefactor": 12.9}, {"step": "SiCl* + Cl* → SiCl2*", "times": "2", "rev-vdW-DF2": [0.29, 0.39, 8.6, 9.3, 9.8], "r²SCAN+rVV10": [0.3, 0.48, 7.7, 8.5, 9.2], "optB88-vdW": [0.36, 0.42, 8.2, 9.0, 9.5], "RPBE": [0.42, 0.53, 7.1, 8.1, 8.8], "bonds_at_the_saddle": "Si–Cl 2.88 Å", "log10_prefactor": 12.7}, {"step": "SiCl2* → SiCl2(g)", "times": "2", "rev-vdW-DF2": [2.66, 2.66, -10.6, -5.8, -2.5], "r²SCAN+rVV10": [2.86, 2.86, -12.6, -7.5, -4.0], "optB88-vdW": [2.62, 2.62, -10.1, -5.4, -2.2], "RPBE": [1.68, 1.68, -0.1, 2.8, 4.8], "log10_prefactor": 17.6}, {"step": "2 H* → H2*", "times": "6", "rev-vdW-DF2": [0.09, 0.67, 6.5, 7.7, 8.6], "r²SCAN+rVV10": [0.1, 0.71, 6.1, 7.4, 8.3], "optB88-vdW": [0.05, 0.66, 6.6, 7.8, 8.6], "RPBE": [-0.03, 0.62, 7.1, 8.2, 9.0], "bonds_at_the_saddle": "H–H 1.29 Å", "log10_prefactor": 13.6}, {"step": "H2* → H2(g)", "times": "6", "rev-vdW-DF2": [0.38, 0.38, 11.0, 11.6, 11.9], "r²SCAN+rVV10": [0.44, 0.44, 10.4, 11.1, 11.5], "optB88-vdW": [0.37, 0.37, 11.2, 11.7, 12.1], "RPBE": [0.18, 0.18, 13.0, 13.1, 13.1], "log10_prefactor": 14.9}]}]}, "competing_reactions": {"fastest_steps_of_each_reactant_and_ligand": {"HfI4*": [{"step": "HfI4* → HfI3* + I*", "values": "as above"}, {"step": "HfI4* + Si* → HfI3* + SiI*", "rev-vdW-DF2": [0.39, 0.48, 7.0, 7.9, 8.6], "r²SCAN+rVV10": [0.49, 0.64, 5.4, 6.6, 7.4], "optB88-vdW": [0.38, 0.54, 6.4, 7.5, 8.2], "RPBE": [0.25, 0.69, 4.8, 6.1, 7.0], "bonds_at_the_saddle": "Hf–I 3.62 Å, I–Si 3.22 Å", "log10_prefactor": 12.2}, {"step": "HfI4* + SiH3* → HfI3* + SiH3I*", "rev-vdW-DF2": [0.25, 0.61, 5.7, 6.9, 7.7], "r²SCAN+rVV10": [0.26, 0.69, 4.8, 6.2, 7.1], "optB88-vdW": [0.3, 0.54, 6.4, 7.5, 8.2], "RPBE": [0.14, 0.68, 5.0, 6.3, 7.3], "bonds_at_the_saddle": "Hf–I 4.01 Å, I–Si 3.02 Å", "log10_prefactor": 12.3}, {"step": "HfI4* → HfI4(g)", "rev-vdW-DF2": [3.42, 3.42, -17.8, -11.7, -7.4], "r²SCAN+rVV10": [3.56, 3.56, -19.3, -12.9, -8.5], "optB88-vdW": [3.4, 3.4, -17.6, -11.5, -7.2], "RPBE": [1.46, 1.46, 3.1, 5.6, 7.3], "log10_prefactor": 18.4}], "SiH3Cl*": [{"step": "SiH3Cl* → SiH3* + Cl*", "rev-vdW-DF2": [-0.42, 0.02, 12.5, 12.5, 12.6], "r²SCAN+rVV10": [-0.46, 0.03, 12.4, 12.4, 12.5], "optB88-vdW": [-0.48, 0.02, 12.5, 12.6, 12.6], "RPBE": [-0.52, 0.03, 12.4, 12.5, 12.5], "bonds_at_the_saddle": "Si–Cl 2.56 Å", "log10_prefactor": 12.7}, {"step": "SiH3Cl* → SiH2Cl* + H*", "values": "as above"}, {"step": "SiH3Cl* → SiH3Cl(g)", "rev-vdW-DF2": [1.59, 1.59, 0.4, 3.3, 5.2], "r²SCAN+rVV10": [1.66, 1.66, -0.4, 2.6, 4.7], "optB88-vdW": [1.49, 1.49, 1.4, 4.1, 5.9], "RPBE": [0.69, 0.69, 10.0, 11.2, 12.0], "log10_prefactor": 17.2}]}, "the_precursor_alone": {"about": "One dose and purge of the precursor on the clean face at 400 °C, in rev-vdW-DF2's simulation.", "gases_given_off_less_taken_up_per_nm2": {"HfI4(g)": -1.5}, "left_on_each_nm2": {"I*": 0.98, "HfI3*": 0.98, "HfI4*": 0.55, "Si*": 0.06}, "one_of_its_routes": "HfI4(g) → HfI4*", "steps": [{"step": "HfI4(g) → HfI4*", "values": "as above"}]}, "by_thermodynamics": {"about": "Each reactant's most favourable overall reaction by itself or with the film, whatever its rate, among the calculated solids and this network's gases, by rev-vdW-DF2's free energy at 300 °C.", "HfI4": "none", "SiH3Cl": {"reaction": "3/2 HfSi(s) + SiH3Cl(g) → 5/4 HfSi2(s) + 1/4 HfCl4(g) + 3/2 H2(g)", "electronic energy, and free energy at 200, 300 and 400 °C with each gas at 1 bar, in eV": {"rev-vdW-DF2": [-0.55, -0.94, -1.0, -1.08], "r²SCAN+rVV10": [-0.42, -0.8, -0.87, -0.94], "optB88-vdW": [-0.47, -0.85, -0.91, -0.99], "RPBE": [-0.34, -0.72, -0.79, -0.86]}, "agreement": "The functionals agree on the sign at 300 °C, where they differ by up to 0.21 eV, or 24% of its mean size."}}, "decomposition_in_the_gas": {"method": "Single points in Gaussian bases in our DFT code, on PBE0-D3(BJ) structures, for the single steps that a search with the learned potential OrbMol-v2 found likeliest. Saddles have transition-state theory's rates, and bonds that break without one a ceiling, from rejoining at every collision. The rates are for 10 Pa of the vapour in 100 Pa of N2, and are forward ones alone, so less is lost where the products rejoin. Surfaces, chains and routes of several steps aren't counted, and can be far faster. Against 5 measured rates of silanes' and aluminium alkyls' eliminations at high pressure, the rates were off by a mean factor of 18.1 in ωB97M-V, 19.8 in PBE0-D3(BJ) and 86.0 in r²SCAN-D4. As free-energy barriers, in ωB97M-V, 8 differences between them of over 0.2 eV (0.68 on average) were 29% off, and 100% had the right sign. So ωB97M-V missed our pass mark (tenfold, with differences under 50% off and 85% right in sign). No transition metal's rate was checked, nor the slowing at low pressure. These rates aren't in the simulation.", "HfI4": {"fastest_at_400_°C": "HfI4 → HfI3 + I", "log10 of a ceiling on the calculated channels' forward rate per second at 200, 300 and 400 °C": {"ωB97M-V": [-20.1, -14.1, -10.0], "PBE0-D3(BJ)": [-21.8, -15.4, -11.1], "r²SCAN-D4": [-21.5, -15.2, -10.9], "ωB97M(2)": [-22.6, -16.1, -11.7], "CCSD(T)": [-22.4, -15.9, -11.5]}}, "SiH3Cl": {"fastest_at_400_°C": "SiH3Cl → SiHCl + H2", "log10 of the calculated channels' forward rate per second at 200, 300 and 400 °C": {"ωB97M-V": [-16.1, -11.2, -7.7], "PBE0-D3(BJ)": [-14.9, -10.2, -6.9], "r²SCAN-D4": [-14.4, -9.8, -6.6], "ωB97M(2)": [-17.2, -12.1, -8.5], "CCSD(T)": [-16.5, -11.5, -8.0]}}}}, "simulated_growth": {"about": "Simulated every 25 °C. Growth is the metal's atoms a nm² in the last cycle, and counts from 0.15. It's unlimited, as in chemical vapour deposition, if it's over 30 or if a dose of the precursor by itself still deposits over a quarter as much after 200 to 1,900 s of it, on the shared steps, which lack any traps or routes that this cycle's add. That deposit may then still be changing, by tenfold or more. What one reactant deposits otherwise is named at about that share, and etching is a net loss of the metal. Such rates assume an endless supply of gas. Self-limited growth needn't be saturated, since the cycle may clear the residues that stop a reactant by itself. A window is where growth is self-limited, the metal's share of the deposit is within 9 at.% of the film's, the precursor doesn't go on depositing with its residues, and no foreign solid is named. One is named only if it's favoured at the end of every dose (in unlimited growth, of the precursor's), among the elements and the incomplete set of compounds, nearly all binary, that were calculated. The face also has to hold over one atom a nm² of each of its foreign elements, even if only in whole ligands, so a solid may be favoured within a window too. Of several, the one that gains most for each of its atoms is named, though another may be more stable. All four functionals put every checked deposition from a halide, a carbonyl or RuO4 too far uphill, by about half of its enthalpy's mean size, so a lack of growth, or etching, may be false even where they agree.", "rev-vdW-DF2": {"outcomes": {"50 to 525 °C": "no growth of HfSi", "550 to 650 °C": "self-limited growth, off the film's composition"}, "°C": [100, 150, 200, 250, 300, 350, 400], "Hf in a cycle": [0, 0, 0, 0, 0, 0, 0], "Si in a cycle": [0, 0, 0, 0, 0, 0, 0], "Hf from the precursor alone": [0, 0, 0, 0, 0, 0, 0], "at_400_°C_where_the_cycles_give_no_growth": {"left_on_each_nm2": {"Si*": 18, "HfI3*": 1.1, "I*": 1.0, "HfI4*": 0.43}, "most_limiting_step": "HfI* → Hf* + I*, in the dose and purge of SiH3Cl. Its barrier on the bare face is 0.97 eV. Made ten times faster both ways, it raises the growth a few cycles later from 0.00024 to 0.0021, the most of 12 tried that pile up no residue. Over the last 20 of 200 more cycles the mean growth is 0.00079 with that haste, and 0.00022 without. It makes a bare adatom, which real growth may not need."}}, "r²SCAN+rVV10": {"outcomes": {"50 to 575 °C": "no growth of HfSi", "600 to 650 °C": "self-limited growth, off the film's composition"}, "°C": [100, 150, 200, 250, 300, 350, 400], "Hf in a cycle": [0, 0, 0, 0, 0, 0, 0], "Si in a cycle": [0, 0, 0, 0, 0, 0, 0], "Hf from the precursor alone": [0, 0, 0, 0, 0, 0, 0], "at_400_°C_where_the_cycles_give_no_growth": {"left_on_each_nm2": {"Si*": 17, "HfI3*": 0.96, "I*": 0.9, "HfI4*": 0.6}, "most_limiting_step": "The face is still slowly filling with I, of which the doses remove less than they bring."}}, "optB88-vdW": {"outcomes": {"50 to 550 °C": "no growth of HfSi", "575 to 650 °C": "self-limited growth, off the film's composition"}, "°C": [100, 150, 200, 250, 300, 350, 400], "Hf in a cycle": [0, 0, 0, 0, 0, 0, 0], "Si in a cycle": [0, 0, 0, 0, 0, 0, 0], "Hf from the precursor alone": [0, 0, 0, 0, 0, 0, 0], "at_400_°C_where_the_cycles_give_no_growth": {"left_on_each_nm2": {"Si*": 17, "I*": 1.0, "HfI3*": 0.93, "HfI4*": 0.56}, "most_limiting_step": "HfI* → Hf* + I*, in the dose and purge of SiH3Cl. Its barrier on the bare face is 0.95 eV. Made ten times faster both ways, it raises the growth a few cycles later from 0.00028 to 0.0023, the most of 12 tried that pile up no residue. Over the last 20 of 200 more cycles the mean growth is 0.00072 with that haste, and 0.00022 without. It makes a bare adatom, which real growth may not need."}}, "RPBE": {"outcomes": {"50 to 500 °C": "no growth of HfSi", "525 to 625 °C": "self-limited growth, off the film's composition", "650 °C": "self-limited growth, off the film's composition; a dose converts or removes nearly all of the main solid within reach, so the amounts may depend on that assumed depth"}, "°C": [100, 150, 200, 250, 300, 350, 400], "Hf in a cycle": [0, 0, 0, 0, 0, 0, 0], "Si in a cycle": [0, 0, 0, 0, 0, 0, 0], "Hf from the precursor alone": [0, 0, 0, 0, 0, 0, 0], "at_400_°C_where_the_cycles_give_no_growth": {"left_on_each_nm2": {"Si*": 15, "I*": 1.0}, "most_limiting_step": "None was found within a few cycles, but making I* → I(g) ten times faster both ways helps later. Over the last 20 of 200 more cycles the mean growth is 0.0025 with that haste, and 0.0006 without. No other step was followed so long."}}, "rev-vdW-DF2, if every adsorbate crowds every other": {"50 to 650 °C": "no growth of HfSi"}, "rev-vdW-DF2, if a metal atom can join or leave the film with one halogen, as at a kink": {"50 to 500 °C": "no growth of HfSi", "525 to 600 °C": "self-limited growth, off the film's composition", "625 to 650 °C": "self-limited growth, off the film's composition; a dose converts or removes nearly all of the main solid within reach, so the amounts may depend on that assumed depth"}}, "one_simulated_cycle": {"about": "Cycle 38 of rev-vdW-DF2's simulation at 550 °C, on each nm². Only the largest amounts are given.", "doses": [{"dose": "HfI4", "gases_given_off_less_taken_up": {"I(g)": 0.46, "HfI4(g)": -0.2, "I2(g)": 0.088}, "left_after_its_purge": {"Si*": 17, "I*": 3.2, "HfI3*": 0.14}, "change_in_solids": {"HfSi2(s)": 0.071}}, {"dose": "SiH3Cl", "gases_given_off_less_taken_up": {"H2(g)": 0.9, "SiH3Cl(g)": -0.66, "SiCl2(g)": 0.29, "HI(g)": 0.095, "HCl(g)": 0.084, "HfI4(g)": 0.016, "I(g)": 0.013}, "left_after_its_purge": {"Si*": 17, "I*": 3.5}, "change_in_solids": {"HfSi2(s)": 0.12}}]}, "simulated_window_up_to_400_°C": {"rev-vdW-DF2": "none", "r²SCAN+rVV10": "none", "optB88-vdW": "none", "RPBE": "none", "agreement": "No functional has one.", "rev-vdW-DF2, if every adsorbate crowds every other": "none", "rev-vdW-DF2, if the steps whose tops weren't found have no barrier": "none", "rev-vdW-DF2, if a metal atom can join or leave the film with one halogen, as at a kink": "none"}}